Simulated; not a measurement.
{"formula": "SrMgZnF6", "space_group": "P-31c", "property": "doping limits", "method": {"name": "r²SCAN supercells of the charged native defects, at one k-point, corrected for their size, and set against HSE06's band edges", "program": "VASP 6.6.1, with our DFT code for the band edges and the permittivity, and pydefect 0.10.1 for the correction", "known_error": "Where two crystals' limits differed by 0.75 eV or more, the one with the lower value had reached the higher measured carrier density in 26 of 26 p-type pairs, mostly against three oxides, and 36 of 47 n-type ones, and in wide gaps the limits can be too hopeful by 0.7 eV or more."}, "notes": ["A limit is the Fermi level at which the first of these native defects costs nothing, and says nothing of whether a dopant dissolves or is shallow. The growth may be as rich in F as the element is at 0 K, and isn't limited by the hot gas.", "The remaining notes are on the crystal's structure and ground state.", "The gap of a halide in r²SCAN is typically 25 to 35% too narrow, by our tests."], "caution": "Some of these results are doubtful; see the notes after them.", "values": {"host_band_gap_eV": 7.86, "p_type_limit_above_valence_band_eV": 0.03, "n_type_limit_below_conduction_band_eV": 1.51, "growth_for_these_limits": "the best for each doping", "are_only_lower_bounds": true}, "structure": {"cell": {"a": 5.268, "c": 10.397}, "sites": [["Sr", "2b", 0, 0, 0], ["Mg", "2c", "1/3", "2/3", 0.25], ["Zn", "2d", "2/3", "1/3", 0.25], ["F", "12i", 0.0065, 0.3696, 0.1439]], "relaxed_in": "r²SCAN", "starting_structure": "a calculated one from the Alexandria database"}, "ground_state": {"method": "r²SCAN", "program": "our DFT code", "energy_above_hull_meV_per_atom": 17, "magnetic_order": "none"}, "notes_on_the_results": {"notes": ["The limits are from vacancies of Sr, Mg, Zn and F; interstitial Sr, Mg, Zn and F; the antisites F on Sr, F on Mg, F on Zn, Sr on F, Mg on F and Zn on F. Net charges are in brackets, with any spin. With its electrons paired, each is taken at its usual charges, or, if it has none, at growing charges of both signs, up to one that is too great for it, and beyond 4 only as far as its ions' full charges lead. Unpaired electrons are tried where one of those states has a level for them. A listed state needn't be the defect's stable one anywhere in the gap, and at a high charge may include carriers that the host traps beside it. The supercell has 72 atoms, and its images lie 10.4 Å apart. There, at one mean-value k-point, away from Γ, VASP relaxed 75 defect structures with PBEsol, and then, with r²SCAN, each defect's best at each charge that it held. A relaxation stops, often at its first step in the second functional, once it is predicted to gain under 4 meV more in the first or 8 meV in the second, and that gain is counted. One that runs out of steps may have up to 50 meV left. The size correction (after Kumagai and Oba) uses a static permittivity of 6.3 to 7.4 by axis.", "Aligned by the mean electrostatic potential, HSE06's valence-band top lies 1.34 eV below r²SCAN's, and its conduction-band bottom 0.42 eV above r²SCAN's, whose gap is 6.10 eV with the supercell's settings. The chemical potentials are bounded by the crystal's competing phases, calculated in our DFT code with r²SCAN at 0 K. Any lower form of its own formula is ignored. These energies put the crystal 17 meV per atom above its competing phases of other formulas, which is within the functional's error, so it is taken as level with them, which narrows the chemical potentials' range or fixes them.", "p-type limit: 0.03 eV, counted from the valence-band top into the gap. With the Fermi level there, interstitial Zn (2+) costs nothing. This is with chemical potentials, counted from the elements at 0 K, of −12.72 eV for Sr, −11.51 eV for Mg, −7.77 eV for Zn and 0.00 eV for F, in equilibrium with F₂, solid MgF₂ from the Materials Project, solid SrF₂ from the Materials Project and solid ZnF₂ from the Materials Project.", "In that growth, with the Fermi level at the valence-band top, the formation energies, in the order in which the donors would pin it, are −0.05 eV for interstitial Zn (2+), −0.01 eV for interstitial Mg (2+), 0.21 eV for interstitial F (+), 1.13 eV for Zn on F (3+), 0.49 eV for the F vacancy (+), 1.97 eV for Mg on F (3+), 1.32 eV for interstitial Sr (2+), 2.48 eV for Sr on F (3+), 5.64 eV for Zn on F (2+, spin 1/2), 6.24 eV for Mg on F (2+, spin 1/2), 3.74 eV for F on Sr (+), 5.74 eV for interstitial Zn (+, spin 1/2), 6.42 eV for interstitial Mg (+, spin 1/2), 6.93 eV for interstitial Sr (+, spin 1/2), 9.25 eV for Zn on F (+) and 10.74 eV for Mg on F (+). For Sr on F (+), Sr on F (2+) and a lower form of Mg on F (3+) there is only a rough estimate from PBEsol, by which each would pin the Fermi level later. Interstitial Zn (2+) has 6 F at 2.05 Å.", "n-type limit: 1.51 eV, counted from the conduction-band bottom into the gap. With the Fermi level there, interstitial F (−) costs nothing. This is with chemical potentials, counted from the elements at 0 K, of −4.95 eV for Sr, −3.73 eV for Mg, 0.00 eV for Zn and −3.89 eV for F, in equilibrium with elemental Zn, solid MgF₂ from the Materials Project, solid SrF₂ from the Materials Project and solid ZnF₂ from the Materials Project.", "In that growth, with the Fermi level at the conduction-band bottom, the formation energies, in the order in which the acceptors would pin it, are −1.51 eV for interstitial F (−), −2.40 eV for the Mg vacancy (2−), −2.25 eV for the Sr vacancy (2−), −2.23 eV for the Zn vacancy (2−), −3.31 eV for F on Zn (3−), −2.81 eV for F on Sr (3−), 0.41 eV for the F vacancy (−), 1.36 eV for F on Zn (2−, spin 1/2), 1.54 eV for F on Mg (2−, spin 1/2), 4.71 eV for the Sr vacancy (−, spin 1/2), 4.80 eV for the Zn vacancy (−, spin 1/2), 6.80 eV for F on Mg (−), 7.52 eV for F on Zn (−) and 7.53 eV for F on Sr (−). For the Mg vacancy (−), a lower form of F on Sr (3−), F on Sr (2−), F on Mg (3−), Mg on F (−), Mg on F (3−), Zn on F (−) and Zn on F (3−) there is only a rough estimate from PBEsol, by which each would pin the Fermi level later. Interstitial F (−) has 1 Mg at 2.09 Å, 1 Zn at 2.22 Å, 3 F at 2.37 to 2.51 Å and 2 Sr at 2.54 to 2.57 Å, and one F atom has moved 0.9 Å away from it.", "HSE06 often falls short in a gap this wide. DD-RSH-CAM, a hybrid whose exact exchange follows the crystal's screening in r²SCAN, puts the band edges 12.6 eV apart, by our DFT code and without spin–orbit coupling. With its edges in place of HSE06's, the same defects would give a p-type limit of 3.56 eV and an n-type limit of 2.70 eV. That can't be trusted across so large a difference, but the limits from HSE06 are probably too hopeful.", "F on Sr (3+), F on Sr (2+), F on Mg (+), F on Zn (+) and Sr on F (4+) are left out, since each doesn't hold that charge here, and takes electrons from the valence band or from distant atoms. Sr on F (−) is left out, since it doesn't hold that charge here, and gives electrons to the conduction band or to distant atoms. Whether a defect holds a charge was tested only in PBEsol or r²SCAN, so a state that is left out might be held with the Fermi level between r²SCAN's band edge and HSE06's. The p-type limit lies beyond r²SCAN's own band edge, so such a state could pin the Fermi level sooner. One of the runs for each of F on Sr (3+), F on Mg (+) and F on Mg (3−) gave no usable energy, so a cheaper form may have been missed. A hole or an electron in a wide orbital that is made of a band's own states is taken to move with that band's edge from r²SCAN to HSE06. The formation energies above include that change, which is 2.67 eV for F on Sr (+), 1.34 eV for the Sr vacancy (−, spin 1/2) and 1.34 eV for the Zn vacancy (−, spin 1/2).", "A self-trapped hole in the perfect crystal, which isn't counted here, costs nothing with the Fermi level 1.64 eV above the valence-band top, so by this method it pins the Fermi level there first."]}, "run_times": {"this_property": ["Our DFT code, r²SCAN single point (18 atoms, 48 k-points): 7 s on 4 vCPUs (Intel Xeon).", "Our DFT code, HSE06 single point with band energies (18 atoms, 32 k-points, bands at 1 k-point): 26 s on 16 vCPUs (AMD EPYC).", "Our DFT code, r²SCAN single point with band energies (18 atoms, 75 k-points, bands at 4 k-points): 9 s on 4 vCPUs (Intel Xeon).", "Our DFT code, r²SCAN DFPT Γ-point phonons, permittivity and Born charges with their ground state (18 atoms, 48 k-points, further k-points of its own for the field's response): 34 s on 16 vCPUs (AMD EPYC).", "pydefect, finite-size charge corrections, 104 runs: 2 to 6 s each on 4 vCPUs, summing to 5.1 min.", "Our DFT code, r²SCAN DFPT permittivity and Born charges with their ground state (18 atoms, 48 k-points, further k-points of its own for the field's response): 14 s on 16 vCPUs (AMD EPYC).", "Our DFT code, RPA@r²SCAN dielectric matrix at one q-point with its ground state (18 atoms, 4 k-points, 1,043 empty bands, 150 eV screening cutoff): 23 s on 16 vCPUs (Intel Xeon).", "Our DFT code, DD-RSH-CAM single point (18 atoms, 32 k-points): 28 s on 16 vCPUs (Intel Xeon).", "Our DFT code, DD-RSH-CAM's screened stand-in single point with band energies (18 atoms, 32 k-points, bands at 1 k-point): 32 s on 16 vCPUs (Intel Xeon).", "Its runs, timed or not, include those on the perfect crystal, and any on an element, but not those behind its hull of competing phases."]}}